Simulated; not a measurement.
{"formula": "Sc3AlC", "space_group": "Pm-3m", "property": "optical response and colour of a metal", "method": {"name": "r²SCAN", "program": "dft", "known_error": "In our tests on 21 metals, its reflectance near 633 nm missed the measured one by 4 percentage points in the median, but by 19 to 28 in copper, TiN and AuAl₂, and in an earlier test by 38 in VN."}, "notes": ["The spectrum is that of independent particles, without local fields or spin–orbit coupling. The free electrons' damping isn't calculated, but taken as 0.1 eV. The transitions between bands are smeared by 0.1 eV, and their lifetimes, which would smooth peaks and dips, are left out.", "A reflectance is a flat surface's at normal incidence, and the colour is that of its mirror reflection in daylight. They and ε are means over polarisations. The film is free-standing and has that mean ε, and the sunlight is AM1.5G. The sphere is far smaller than the wavelength, and a value for a range is a mean over photon energy. The dip is the lowest clear local minimum from 390 to 750 nm, and its place is only rough."], "caution": "Some of these results are doubtful; see the notes after them.", "values": {"unscreened_plasma_energy_of_free_electrons_eV": null, "lowest_plasmon_eV": null, "interband_onset_eV": null, "reflectance_percent": {"450 nm": 59, "550 nm": 46, "633 nm": 40, "650 nm": 40}, "permittivity_at_633_nm": {"ε1": 13, "ε2": 11}, "dip_in_reflectance": {"wavelength_nm": 690, "reflectance_percent": 39}, "interband_ε2": {"0.5 eV": 26, "0.75 eV": 21, "1 eV": 18, "1.25 eV": 17, "1.5 eV": 14, "2 eV": 11, "3 eV": 13, "5 eV": 8.3}, "colour_CIELAB": {"L*": 74, "a*": -1, "b*": -13, "C*": 13}, "sunlight_absorbed_by_an_opaque_piece_percent": 53, "daylight_through_a_10_nm_film_percent": 24, "absorption_of_a_small_sphere_in_water_um2_per_um3": {"400 to 700 nm": 10, "700 to 1350 nm": 5.1}, "mean_interband_ε2_from_800_to_2500_nm": 19}, "structure": {"cell": {"a": 4.502}, "sites": [["Sc", "3c", 0, 0.5, 0.5], ["Al", "1a", 0, 0, 0], ["C", "1b", 0.5, 0.5, 0.5]], "relaxed_in": "r²SCAN", "starting_structure": "a calculated one from the Materials Project"}, "ground_state": {"method": "r²SCAN", "program": "dft", "energy_above_hull_meV_per_atom": 0, "magnetic_order": "none"}, "notes_on_the_results": {"notes": ["In this method it is a semimetal, whose few free carriers depend on how the Fermi level is smeared. Their plasma energy comes out about 0.9 eV, which is too rough to count as a value, and the plasmon gets none either.", "Up to 8 eV, the mean ε₂ of the transitions between bands has local peaks of 31 at 2.6 eV and 8.5 at 5.5 eV. It is already over 1 at 0.3 eV, the lowest energy that is looked at, so no onset is given.", "Between 0.5 and 5 eV, a small sphere of it in water absorbs with its most prominent peak at 4.00 eV, where its cross-section for each volume is 63 μm² per μm³ and ε is −1.9 + 6.4i. The sphere's plasmon needs ε₁ near −3.5 and a small ε₂."]}, "run_times": {"this_property": ["r²SCAN single point with independent-particle optics (5 atoms, 686 k-points, 43 empty bands): 2.0 min on 4 vCPUs (Intel Xeon)."]}}